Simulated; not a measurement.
{"title": "Co-reactant's ligand exchange, on α-cristobalite SiO₂(101) with 4.9 single silanols per nm²: first Si₂Cl₆ binds at O–H and loses Cl as HCl; and in this step iPrOH replaces the grafted group's Cl with OiPr, releasing HCl", "sort": "co-reactant's ligand exchange", "process": "Steps of this sort occur in a co-reactant's half-cycle of atomic layer deposition. These molecules and this surface are one of many combinations that were calculated for comparison, and need not be a working process.", "equation": "O–Si(SiCl₃)Cl₂* + iPrOH → O–Si(SiCl₃)Cl(OiPr)* + HCl", "notation": "A star marks what is bound to the surface. The atoms before a grafted atom count the surface's hydrogens that its ligands have taken, and it may be bonded to more. SiCl₃ is trichlorosilyl.", "surface": "α-cristobalite SiO₂(101) with 4.9 single silanols per nm², carrying the product of O–H* + Si₂Cl₆ → O–Si(SiCl₃)Cl₂* + HCl. Its Si atom is bonded to one O of the face's own", "molecules": ["Si₂Cl₆, hexachlorodisilane (HCDS)", "iPrOH, isopropanol", "HCl, hydrogen chloride"], "series": [{"series": "on α-cristobalite SiO₂(101) with 4.9 single silanols per nm²: first a precursor of Si binds at O–H and loses Cl as HCl; and in this step iPrOH replaces the grafted group's Cl with OiPr, releasing HCl", "what_changes": "the rest of the precursor", "here": "Si₂Cl₆"}, {"series": "on α-cristobalite SiO₂(101) with 4.9 single silanols per nm²: first Si₂Cl₆ binds at O–H and loses Cl as HCl; and in this step HY replaces the grafted group's Cl with Y, releasing HCl", "what_changes": "the molecule HY", "here": "iPrOH"}], "method": {"slab": "The slab was cut from the bulk crystal, with two sheets of tetrahedra. Its lowest layers are held at the bulk's places, and their cut bonds are capped with H. Its top was annealed with the learned potential PET-MAD-S 1.6, and r²SCAN+rVV10 then chose among several forms. The cell has r²SCAN+rVV10's own lattice constants. For this record DFT relaxed all but the 40 held atoms of the slab's 118 (Si₃₄H₁₅O₆₄Cl₅), in a periodic cell of 12.86 by 12.86 Å at 99° (1.63 nm²) that is 25 Å high. Any DFT that went into making the slab beforehand, as for its lattice constants, was done in our DFT code, another plane-wave PAW code.", "dft": "Plane-wave PAW DFT in VASP 6.6.1, with a cutoff of 500 eV, the Γ point alone, Gaussian smearing of 0.01 eV and a dipole correction. Each gas is one molecule in a box, at the same cutoff. The PAW datasets are VASP's C_GW_new, Cl_h, H_GW, O_GW_new and Si, whose projectors are applied in real space on slabs. Structures were converged on r²SCAN+rVV10's own forces, to 0.03 eV/Å unless a doubt says otherwise, by our optimiser, in which a learned potential only chooses the next point. Each energy is then a single point from a fresh start, with its total moment held at a whole number. Where a closed shell on a slab had orbitals that polarise easily, or a narrow gap, a start with opposed moments was tried too, and a triplet if that won, if the gap was narrow or, in r²SCAN+rVV10, if one atom had filled and empty levels close together. A molecule with a small gap was tried at other total moments. Other methods began from r²SCAN+rVV10's moments, and on a slab kept an open shell's total. The lowest state is given, and that search can miss a lower one. The values in HSE06-D3(BJ), rev-vdW-DF2 and RPBE are such single points on r²SCAN+rVV10's structures, and not those methods' own minima or saddles. RPBE has no dispersion term, so can put a state that dispersion binds, as it does a large adsorbed molecule, far too high. Short launches in RPBE start each run, seed its spins, and print the charges of r²SCAN+rVV10's orbitals, which they then hold still. Their energies and forces, of which VASP can warn, aren't used.", "search": "Paths were searched with the potential PET-MAD (PET-MAD-S 1.6, learned from r²SCAN without spin), with D3(BJ) added. From 5 choices of reacting atoms it relaxed 202 poses with the bonds half made, tried to climb from 32 of them to saddles, and drove the bonds from 20 other starts, and found 29 paths, repeats included. The choices were of these sorts: at the grafted Si, with the molecule's hydrogen going straight to the Cl; at the grafted Si, with the molecule's proton passed on by an OH bonded to one Si. A second learned potential made 177 further searches for saddles and relaxed 200 poses of the adsorbed gas. 8 of the lowest paths were then tried in DFT. The record gives one that runs downhill from the gas if there is one, and otherwise the lowest, preferring those without side reactions. Each saddle has a negative curvature in DFT, and was followed down on both sides. A lower path, or another reaction altogether, may exist. Any barrier between the gas and the path's start wasn't searched for in DFT.", "clusters": "A value “on a cluster” is the slab's in HSE06-D3(BJ), plus the named method's less HSE06-D3(BJ)'s on C3H16Cl2O3Si3, which is cut from each structure around the reacting atoms, with H on its 7 cut bonds. A gas is its own cluster. Those runs are PySCF's, all-electron and scalar-relativistic (X2C), with density fitting and no counterpoise correction. The functionals are in x2c-TZVPPall with added diffuse functions, and the VV10 and rVV10 terms are evaluated on densities that were converged without them. CCSD(T) is on restricted Hartree–Fock orbitals in x2c-TZVPPall, with a frozen core, and without the empty natural orbitals that MP2 and HSE06 hardly fill. MP2 adds those orbitals and the step to x2c-QZVPPall with diffuse functions, without extrapolating. Whatever the cluster leaves out, such as most of a molecule's binding by dispersion, stays the hybrid's. As a test of the cut, the change from r²SCAN+rVV10 to HSE06-D3(BJ) in the barrier differs by 0.02 eV between cluster and slab, or 4% of that value. In six other cases, ωB97M-V's values on a cluster lay a mean 0.07 eV (6%) from its values on the whole slab in our DFT code, mostly binding more, and 0.19 eV (25%) for one adsorption.", "zero_point_terms": "They are harmonic, from the vibrations of 20 atoms at and around the reacting bonds, with all the others held. Each is for r²SCAN+rVV10's own states, and needn't suit a method whose value is between others. DFT's are from central differences of 0.03 Å, which soften the turning of an X–H, so that a free H₂'s or HF's reads up to about 200i cm⁻¹. "}, "known_errors": ["This sort of step missed our check against measurements. Against 4 measured apparent activation energies, of silanes with silica's OH and of water with Al–CH₃, with zero-point terms added, r²SCAN+rVV10 was off by 0.27 eV on average (31% of their mean size), and too low in 2. On the same structures the error was 0.26 eV (30%) in HSE06-D3(BJ), 0.28 eV (33%) in rev-vdW-DF2, 0.48 eV (56%) in RPBE. Of 5 differences over 0.3 eV between those cases, r²SCAN+rVV10 had the right sign in 3, and was off by 0.45 eV (55%) on average. One reference was measured in supercritical CO₂, and one is our slope through two measured rates. No barrier of a metal precursor, or on a nitride, was checked. As a rough test of energies, one molecule's ligand exchanges in r²SCAN+rVV10 released this share of a whole cycle's measured heat, which includes the film's condensation: 72% for Al₂O₃. These checks, and any counts of repeated searches, are from calculations in our DFT code, another code. On our DFT code's structures for 81 cases, VASP's barriers and energies differed from that code's by a mean 0.016 eV in r²SCAN+rVV10 (1.4% of their mean size), by 0.009 eV or less in HSE06-D3(BJ) and RPBE (under 1%), and by 0.031 eV in rev-vdW-DF2 (3%). In the 38 quickest of 64 cases that were repeated whole, r²SCAN+rVV10's values differed by a median 0.013 eV (1%). But three of those searches ended with another path or site, and had values up to fourfold, or 1.5 eV, apart.", "In 97 random steps of this kind, searched with one potential, a second search with twice the tries found a path more than 0.1 eV lower, or one with no barrier, in 16, where barriers averaged 0.9 eV. Three slower ones hadn't ended, and neither search can find a mechanism that wasn't among its routes.", "In our DFT code, a finer k-mesh moved barriers and reaction energies by under 0.01 eV on average (under 1%), and by 0.17 eV at most.", "Energies are electronic ones, extrapolated to no smearing, with no zero-point, thermal or entropy terms and no spin–orbit coupling. They hold for this slab and coverage, and the slab's size wasn't varied for this case."], "doubts": ["Some of these results are doubtful; see the notes after them."], "reacting_bonds": {"site_and_mechanism": "at the grafted Si, with the molecule's proton passed on by an OH bonded to one Si", "bonds_to_form": ["Si112–O122", "H130–O98", "H102–Cl118"], "bonds_to_break": ["O122–H130", "O98–H102", "Si112–Cl118"]}, "outcome": "One saddle was found on the path.", "values": [{"quantity": "barrier", "definition": "The energy of the saddle less that of the adsorbed complex. The path itself starts 0.44 eV above the latter, and no barrier between those two was calculated.", "eV": {"r²SCAN+rVV10": 0.57, "CCSD(T) on a cluster": 0.71, "HSE06-D3(BJ)": 0.65, "rev-vdW-DF2": 0.55, "RPBE": 0.71, "ωB97M-V on a cluster": 0.62}, "agreement": "The slab's 3 methods with dispersion span 0.10 eV, or 18% of r²SCAN+rVV10's value.", "zero_point_term_to_add_eV": {"r²SCAN+rVV10": -0.01}}, {"quantity": "saddle's energy from the gas", "definition": "The energy of the saddle less that of the reactants apart. It's negative where the saddle lies below the gas's level.", "eV": {"r²SCAN+rVV10": -0.34, "CCSD(T) on a cluster": -0.16, "HSE06-D3(BJ)": -0.22, "rev-vdW-DF2": -0.28, "RPBE": 0.66, "ωB97M-V on a cluster": -0.27}, "agreement": "The slab's 3 methods with dispersion agree on the sign, and span 0.12 eV, or 35% of r²SCAN+rVV10's value. RPBE, without dispersion, has the opposite sign to r²SCAN+rVV10.", "zero_point_term_to_add_eV": {"r²SCAN+rVV10": 0.06}}, {"quantity": "reverse barrier", "definition": "The energy of the saddle less that of the path's end.", "eV": {"r²SCAN+rVV10": 0.52, "CCSD(T) on a cluster": 0.68, "HSE06-D3(BJ)": 0.59, "rev-vdW-DF2": 0.52, "RPBE": 0.83, "ωB97M-V on a cluster": 0.54}, "agreement": "The slab's 3 methods with dispersion span 0.07 eV, or 13% of r²SCAN+rVV10's value.", "zero_point_term_to_add_eV": {"r²SCAN+rVV10": 0.08}}, {"quantity": "adsorption energy", "definition": "The energy of the adsorbed complex less that of the reactants apart. It's negative where the gas binds, before it reacts. Only places near the reacting sites were searched.", "eV": {"r²SCAN+rVV10": -0.9, "CCSD(T) on a cluster": -0.86, "HSE06-D3(BJ)": -0.87, "rev-vdW-DF2": -0.83, "RPBE": -0.06, "ωB97M-V on a cluster": -0.89}, "agreement": "The slab's 3 methods with dispersion agree on the sign, and span 0.07 eV, or 8% of r²SCAN+rVV10's value. RPBE, without dispersion, has the same sign as r²SCAN+rVV10.", "zero_point_term_to_add_eV": {"r²SCAN+rVV10": 0.07}}, {"quantity": "reaction energy", "definition": "The energy of the products apart less that of the reactants apart. It's negative where the step releases energy. The surface after was relaxed from this path's end, and may not be in its lowest form.", "eV": {"r²SCAN+rVV10": -0.36, "CCSD(T) on a cluster": -0.38, "HSE06-D3(BJ)": -0.28, "rev-vdW-DF2": -0.32, "RPBE": 0.0, "ωB97M-V on a cluster": -0.35}, "agreement": "The slab's 3 methods with dispersion agree on the sign, and span 0.08 eV, or 22% of r²SCAN+rVV10's value.", "zero_point_term_to_add_eV": {"r²SCAN+rVV10": -0.08}}, {"quantity": "reaction energy before anything leaves", "definition": "The energy of the path's end less that of the reactants apart.", "eV": {"r²SCAN+rVV10": -0.86, "CCSD(T) on a cluster": -0.84, "HSE06-D3(BJ)": -0.8, "rev-vdW-DF2": -0.8, "RPBE": -0.17, "ωB97M-V on a cluster": -0.81}, "agreement": "The slab's 3 methods with dispersion agree on the sign, and span 0.06 eV, or 7% of r²SCAN+rVV10's value. RPBE, without dispersion, has the same sign as r²SCAN+rVV10.", "zero_point_term_to_add_eV": {"r²SCAN+rVV10": -0.02}}, {"quantity": "desorption energy of what leaves", "definition": "The energy of the products apart less that of the path's end. It includes the surface's relaxation afterwards, and no barrier to it was searched for.", "eV": {"r²SCAN+rVV10": 0.49, "CCSD(T) on a cluster": 0.46, "HSE06-D3(BJ)": 0.53, "rev-vdW-DF2": 0.48, "RPBE": 0.17, "ωB97M-V on a cluster": 0.46}, "agreement": "The slab's 3 methods with dispersion agree on the sign, and span 0.05 eV, or 10% of r²SCAN+rVV10's value. RPBE, without dispersion, has the same sign as r²SCAN+rVV10.", "zero_point_term_to_add_eV": {"r²SCAN+rVV10": -0.05}}], "rate_constants": {"about": "log₁₀ of rates in s⁻¹ over one saddle at one site, by harmonic transition-state theory. Each takes its method's energies, and r²SCAN+rVV10's quantum vibrations of the atoms that the zero-point terms cover, with those under 50 cm⁻¹ raised to that. The spread is that of the methods with dispersion. It isn't the whole error, since tunnelling, other paths, anharmonic motion and the other atoms' entropy are left out. None is given where a barrier is too low for the theory, or from a molecule that the method binds by under 3kT. They haven't been checked against measurements, and aren't rates of growth or etching.", "tables": [{"of": "From the gas over the saddle. It's for a free site and an ideal gas at 1 Torr, and holds while adsorbed molecules mostly desorb again. None is given where they would mostly fill the site. ", "rates": [{"celsius": 100, "log10_per_second": {"r²SCAN+rVV10": 2.7, "CCSD(T) on a cluster": 0.3, "HSE06-D3(BJ)": 1.1, "rev-vdW-DF2": 2.0, "RPBE": -10.7, "ωB97M-V on a cluster": 1.8}, "spread_in_decades": 2.4}, {"celsius": 200, "log10_per_second": {"r²SCAN+rVV10": 1.9, "CCSD(T) on a cluster": 0.0, "HSE06-D3(BJ)": 0.7, "rev-vdW-DF2": 1.4, "RPBE": -8.6, "ωB97M-V on a cluster": 1.2}, "spread_in_decades": 1.9}, {"celsius": 300, "log10_per_second": {"r²SCAN+rVV10": 1.4, "CCSD(T) on a cluster": -0.1, "HSE06-D3(BJ)": 0.4, "rev-vdW-DF2": 1.0, "RPBE": -7.3, "ωB97M-V on a cluster": 0.8}, "spread_in_decades": 1.5}, {"celsius": 400, "log10_per_second": {"r²SCAN+rVV10": 1.1, "CCSD(T) on a cluster": -0.2, "HSE06-D3(BJ)": 0.2, "rev-vdW-DF2": 0.7, "RPBE": -6.3, "ωB97M-V on a cluster": 0.6}, "spread_in_decades": 1.3}]}, {"of": "From the adsorbed complex over the saddle. The molecule can desorb instead, so this doesn't rank gases by how readily they react. ", "rates": [{"celsius": 100, "log10_per_second": {"r²SCAN+rVV10": 4.0, "CCSD(T) on a cluster": 2.1, "HSE06-D3(BJ)": 2.9, "rev-vdW-DF2": 4.3, "RPBE": null, "ωB97M-V on a cluster": 3.3}, "spread_in_decades": 2.2}, {"celsius": 200, "log10_per_second": {"r²SCAN+rVV10": 5.5, "CCSD(T) on a cluster": 4.1, "HSE06-D3(BJ)": 4.7, "rev-vdW-DF2": 5.8, "RPBE": null, "ωB97M-V on a cluster": 5.0}, "spread_in_decades": 1.7}, {"celsius": 300, "log10_per_second": {"r²SCAN+rVV10": 6.5, "CCSD(T) on a cluster": 5.3, "HSE06-D3(BJ)": 5.8, "rev-vdW-DF2": 6.7, "RPBE": null, "ωB97M-V on a cluster": 6.1}, "spread_in_decades": 1.4}, {"celsius": 400, "log10_per_second": {"r²SCAN+rVV10": 7.3, "CCSD(T) on a cluster": 6.2, "HSE06-D3(BJ)": 6.6, "rev-vdW-DF2": 7.4, "RPBE": null, "ωB97M-V on a cluster": 6.9}, "spread_in_decades": 1.2}]}, {"of": "Backwards from the path's end over the saddle. The molecule can desorb instead, so this doesn't rank gases by how readily they react. ", "rates": [{"celsius": 100, "log10_per_second": {"r²SCAN+rVV10": 3.3, "CCSD(T) on a cluster": 1.2, "HSE06-D3(BJ)": 2.5, "rev-vdW-DF2": 3.4, "RPBE": -0.8, "ωB97M-V on a cluster": 3.0}, "spread_in_decades": 2.2}, {"celsius": 200, "log10_per_second": {"r²SCAN+rVV10": 5.0, "CCSD(T) on a cluster": 3.4, "HSE06-D3(BJ)": 4.3, "rev-vdW-DF2": 5.1, "RPBE": null, "ωB97M-V on a cluster": 4.8}, "spread_in_decades": 1.7}, {"celsius": 300, "log10_per_second": {"r²SCAN+rVV10": 6.1, "CCSD(T) on a cluster": 4.7, "HSE06-D3(BJ)": 5.5, "rev-vdW-DF2": 6.1, "RPBE": null, "ωB97M-V on a cluster": 5.9}, "spread_in_decades": 1.4}, {"celsius": 400, "log10_per_second": {"r²SCAN+rVV10": 6.9, "CCSD(T) on a cluster": 5.7, "HSE06-D3(BJ)": 6.4, "rev-vdW-DF2": 6.9, "RPBE": null, "ωB97M-V on a cluster": 6.7}, "spread_in_decades": 1.2}]}]}, "notes": ["A separate search over sites and conformers found no product of this equation alone that lies more than 0.05 eV below this path's.", "HSE06-D3(BJ)'s exact exchange is on VASP's coarser grid (PRECFOCK = Fast). "], "states": {"about": "All of these are r²SCAN+rVV10's, unless a key names another method. An atom's number is its place in the cell, and a bonded neighbour is any atom within about 1.3 times the sum of the covalent radii, which at a saddle can be a mere contact. Energies count from the surface before the step, with any arriving gas far away. An imaginary wavenumber is from DFT's curvature along a direction that the optimiser's model gave, so its size is roughly a lower limit. Stiff vibrations are the harmonic ones above 1300 cm⁻¹, of the atoms around the reacting bonds alone. A slab's gap and edges are those of the whole thin slab at its k-points, surface states and underside included, so they aren't the material's own. Where a molecule has no bound empty level, its LUMO is a state of its box. The dipole is the whole cell's, and is positive where its positive end is on top. Bader's charges are from VASP's smooth valence density, in basins that critic2 found, and in tests lay up to 0.23 e from those of our DFT code (about 6% of Si's, and 10% of H's). Bader's charges are left out where their basins were doubtful, and on a slab with covalent bonds between like atoms, where their signs can mislead. Hirshfeld's are on another scale, and are usually several times smaller. ", "in_order": [{"state": "the surface before the step", "is": "a minimum", "lengths_Å": {"H102–Cl118": 2.85, "O98–H102": 0.96, "Si112–Cl118": 2.05}, "stiff_vibrations_per_cm": [3811], "bonded_neighbours_Å": {"O98": "H102 0.96, Si74 1.63", "H102": "O98 0.96", "Si112": "O105 1.61, Cl117 2.03, Cl118 2.05, Si114 2.34", "Cl118": "Si112 2.05"}, "hirshfeld_charges_e": {"O98": -0.29, "H102": 0.16, "Si112": 0.33, "Cl118": -0.08}, "gap_eV": {"r²SCAN+rVV10": 6.02, "HSE06-D3(BJ)": 6.8}, "band_edges_from_the_vacuum_eV": {"r²SCAN+rVV10": {"highest_filled": -7.78, "lowest_empty": -1.76}, "HSE06-D3(BJ)": {"highest_filled": -8.32, "lowest_empty": -1.52}}, "dipole_e_Å": -0.11}, {"state": "the arriving gas", "is": "a molecule of C₃H₈O", "lengths_Å": {"O122–H130": 0.96}, "bonded_neighbours_Å": {"O122": "H130 0.96, C120 1.43", "H130": "O122 0.96"}, "bader_charges_e": {"O122": -1.18, "H130": 0.61}, "hirshfeld_charges_e": {"O122": -0.23, "H130": 0.15}, "homo_lumo_gap_eV": {"r²SCAN+rVV10": 6.25, "HSE06-D3(BJ)": 6.87}}, {"state": "the adsorbed complex", "is": "a minimum off the path, the lowest that was found with the gas whole, which may lie at another site", "energy_eV": -0.9, "lengths_Å": {"O122–H130": 0.97, "O122–H102": 1.72, "H130–O97": 1.91}, "bonded_neighbours_Å": {"O97": "H101 0.97, Si73 1.64", "H102": "O98 0.99", "O122": "H130 0.97, C120 1.44", "H130": "O122 0.97"}, "bader_charges_e": {"O97": -1.49, "H102": 0.69, "O122": -1.22, "H130": 0.65, "sum over the atoms from the gas": 0.02}, "hirshfeld_charges_e": {"O97": -0.26, "H102": 0.11, "O122": -0.18, "H130": 0.12}, "gap_eV": {"r²SCAN+rVV10": 5.17, "HSE06-D3(BJ)": 6.27}, "dipole_e_Å": 0.09}, {"state": "the path's start", "is": "a minimum", "energy_eV": -0.46, "lengths_Å": {"Si112–O122": 1.91, "H130–O98": 1.72, "H102–Cl118": 2.78, "O122–H130": 0.99, "O98–H102": 0.97, "Si112–Cl118": 2.17}}, {"state": "the saddle", "is": "a saddle", "energy_eV": -0.34, "lengths_Å": {"Si112–O122": 1.77, "H130–O98": 1.58, "H102–Cl118": 2.23, "O122–H130": 1.02, "O98–H102": 0.98, "Si112–Cl118": 2.51}, "angles_deg": {"H130–O122–Si112": 114, "Cl118–Si112–O122": 81, "O122–H130–O98": 177, "H102–O98–H130": 95, "O98–H102–Cl118": 133, "Si112–Cl118–H102": 96}, "bonded_neighbours_Å": {"O98": "H102 0.98, Si74 1.65", "H102": "O98 0.98", "Si112": "O105 1.61, O122 1.77, Cl117 2.11, Cl118 2.51, Si114 2.36", "Cl118": "Si112 2.51", "O122": "H130 1.02, C120 1.50, Si112 1.77", "H130": "O122 1.02"}, "bader_charges_e": {"O98": -1.53, "H102": 0.73, "Si112": 2.37, "Cl118": -0.72, "O122": -1.33, "H130": 0.69}, "hirshfeld_charges_e": {"O98": -0.24, "H102": 0.13, "Si112": 0.37, "Cl118": -0.19, "O122": -0.1, "H130": 0.13}, "gap_eV": {"r²SCAN+rVV10": 4.81, "HSE06-D3(BJ)": 5.57}, "dipole_e_Å": -0.06}, {"state": "the path's end", "is": "a minimum", "energy_eV": -0.86, "lengths_Å": {"Si112–O122": 1.63, "H130–O98": 0.98, "H102–Cl118": 1.32, "O122–H130": 1.78, "O98–H102": 1.69, "Si112–Cl118": 5.55}, "bonded_neighbours_Å": {"O98": "H130 0.98, Si74 1.63", "H102": "Cl118 1.32", "Si112": "O105 1.60, O122 1.63, Cl117 2.04, Si114 2.34", "Cl118": "H102 1.32", "O122": "C120 1.47, Si112 1.63", "H130": "O98 0.98"}, "hirshfeld_charges_e": {"O98": -0.25, "H102": 0.08, "Si112": 0.4, "Cl118": -0.1, "O122": -0.19, "H130": 0.13}, "gap_eV": {"r²SCAN+rVV10": 5.9, "HSE06-D3(BJ)": 6.76}, "dipole_e_Å": 0.17}, {"state": "the surface after the step", "is": "a minimum", "lengths_Å": {"Si112–O122": 1.63, "H130–O98": 0.97, "O122–H130": 1.86}, "bonded_neighbours_Å": {"O98": "H130 0.97, Si74 1.62", "Si112": "O105 1.60, O122 1.63, Cl117 2.04, Si114 2.34", "O122": "C120 1.47, Si112 1.63", "H130": "O98 0.97"}, "bader_charges_e": {"O98": -1.52, "Si112": 2.59, "O122": -1.39, "H130": 0.7}, "hirshfeld_charges_e": {"O98": -0.3, "Si112": 0.4, "O122": -0.2, "H130": 0.12}, "gap_eV": {"r²SCAN+rVV10": 5.9, "HSE06-D3(BJ)": 6.76}, "band_edges_from_the_vacuum_eV": {"r²SCAN+rVV10": {"highest_filled": -7.38, "lowest_empty": -1.48}, "HSE06-D3(BJ)": {"highest_filled": -7.99, "lowest_empty": -1.23}}, "dipole_e_Å": 0.15}, {"state": "the leaving gas", "is": "a molecule of HCl", "lengths_Å": {"H102–Cl118": 1.28}, "stiff_vibrations_per_cm": [2970], "bonded_neighbours_Å": {"H102": "Cl118 1.28", "Cl118": "H102 1.28"}, "bader_charges_e": {"H102": 0.29, "Cl118": -0.29}, "hirshfeld_charges_e": {"H102": 0.11, "Cl118": -0.11}, "homo_lumo_gap_eV": {"r²SCAN+rVV10": 7.8, "HSE06-D3(BJ)": 8.31}}]}, "structures": {"about": "Positions in Å of the reacting groups and the atoms that hold them, with the vacuum along +z. The slab is periodic in its plane, so two bonded atoms may be printed a cell apart. The minima and saddles are r²SCAN+rVV10's.", "the path's start": "Si74 1.19 10.58 12.36; O98 1.39 11.09 13.91; H102 1.17 11.99 14.15; O105 4.83 11.65 14.23; Si112 4.49 11.78 15.83; Si114 5.71 13.75 16.31; Cl117 5.62 10.62 17.15; Cl118 2.67 12.84 16.34; C119 2.11 8.21 15.65; C120 2.91 9.18 16.48; C121 2.15 9.73 17.66; O122 3.36 10.26 15.57; H123 1.19 8.67 15.27; H124 2.70 7.84 14.81; H125 1.82 7.35 16.27; H126 3.85 8.72 16.80; H127 2.75 10.43 18.24; H128 1.24 10.24 17.33; H129 1.86 8.91 18.31; H130 2.62 10.50 14.95", "the saddle": "Si74 1.22 10.55 12.41; O98 1.41 10.93 14.00; H102 1.39 11.85 14.32; O105 4.89 11.60 14.14; Si112 4.60 11.42 15.71; Si114 5.50 13.24 16.91; Cl117 5.98 9.98 16.39; Cl118 2.59 12.93 15.86; C119 2.05 8.17 15.86; C120 2.85 9.20 16.62; C121 2.10 9.91 17.72; O122 3.31 10.21 15.61; H123 1.14 8.61 15.43; H124 2.65 7.73 15.07; H125 1.75 7.38 16.55; H126 3.78 8.77 16.99; H127 2.71 10.67 18.21; H128 1.20 10.39 17.33; H129 1.80 9.17 18.47; H130 2.55 10.46 14.98", "the path's end": "Si74 1.20 10.60 12.38; O98 1.31 11.21 13.89; H102 0.09 11.87 14.86; O105 4.94 11.56 14.14; Si112 4.65 11.23 15.68; Si114 4.81 13.29 16.78; Cl117 6.11 10.02 16.45; Cl118 -0.80 12.27 15.76; C119 1.76 8.57 15.87; C120 2.81 9.36 16.61; C121 2.35 9.88 17.95; O122 3.19 10.50 15.77; H123 0.85 9.16 15.73; H124 2.14 8.26 14.89; H125 1.50 7.67 16.44; H126 3.71 8.74 16.73; H127 3.15 10.41 18.47; H128 1.50 10.56 17.83; H129 2.03 9.04 18.59; H130 2.00 10.89 14.51"}, "notes_on_the_results": {"doubts": ["The path's start lies 0.44 eV above the adsorbed complex. No path up to it was converged, so a higher saddle may lie there. Or a much easier way may start from that complex."]}, "run_times": ["search for the lowest product with the learned potential PET-MAD and D3(BJ), 2 runs (120 to 130 atoms): 492 to 562 s each on 16 vCPUs (AMD EPYC).", "first guesses at the step's saddles with the learned potential PET-MAD and D3(BJ), 2 runs (120 to 130 atoms): 309 to 562 s each on 16 vCPUs (AMD EPYC).", "relaxations with a learned potential, and not DFT, 3 runs (118 to 130 atoms): 33 to 57 s each on one shared H100.", "checks of the proposed structures with the learned potential PET-MAD and D3(BJ), 3 runs (120 to 130 atoms): 36 to 857 s each on 8 vCPUs (Intel Xeon).", "search for the step's paths with the learned potential PET-MAD and D3(BJ) (130 atoms): 7,599 s on 16 vCPUs (AMD EPYC).", "searches for saddles and their ends with a learned potential, and not DFT, 3 runs (130 atoms): 53 to 369 s each on one shared H100.", "single points of a molecule or a capped cluster in HSE06-D3(BJ), ωB97M-V, r²SCAN+rVV10, in a triple-zeta basis, in PySCF, 4 runs (2 to 25 atoms): 8 to 206 s each on 8 vCPUs (AMD EPYC).", "CCSD(T) of a molecule or a capped cluster in a triple-zeta basis, with MP2 in a quadruple-zeta one, in PySCF, 2 runs (15 to 25 atoms): 199 to 2,099 s each on 16 vCPUs (AMD EPYC, Intel Xeon).", "CCSD(T) of a molecule or a capped cluster in a triple-zeta basis, with MP2 in a quadruple-zeta one, in PySCF, 2 runs (2 to 12 atoms): 6 to 30 s each on 8 vCPUs (AMD EPYC).", "single points of a molecule or a capped cluster in HSE06-D3(BJ), ωB97M-V, r²SCAN+rVV10, in a triple-zeta basis, in PySCF, 3 runs (27 atoms): 184 to 213 s each on 16 vCPUs (AMD EPYC, Intel Xeon).", "CCSD(T) of a molecule or a capped cluster in a triple-zeta basis, with MP2 in a quadruple-zeta one, in PySCF, in which at least one calculation stopped for want of memory, 3 runs (27 atoms): 77 to 94 s each on 16 vCPUs (AMD EPYC).", "CCSD(T) of a molecule or a capped cluster in a triple-zeta basis, with MP2 in a quadruple-zeta one, in PySCF, 3 runs (27 atoms): 1,700 to 2,105 s each on 32 vCPUs (AMD EPYC, Intel Xeon)."]}